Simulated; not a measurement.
{"formula": "C10H17N7O2", "space_group": "P-1", "property": "spin–orbit splittings at the band edges", "method": {"name": "r²SCAN with spin–orbit coupling", "program": "dft", "known_error": "In our tests on 11 semiconductors with no atom heavier than tellurium, r²SCAN's split-off energies were typically 5% under the measured ones (in Carrier and Wei, arXiv:cond-mat/0403409), while its gaps are usually too narrow, and its spin splittings have had only one test against measurement (Sakano et al., arXiv:1205.3005)."}, "notes": ["The bands, and so the gap, were made self-consistent with spin–orbit coupling, with no atom moved.", "The crystal has an inversion, which with time reversal keeps every level twofold, so no band's spins are split.", "Coordinates of k are in the reciprocal axes of the conventional cell.", "The remaining notes are on the crystal's structure and ground state.", "In a crystal of molecules, the gap in r²SCAN+rVV10 was typically 35 to 45% narrower than by G₀W₀ in our tests."], "structure": {"cell": {"a": 7.377, "b": 9.11, "c": 9.882, "alpha": 80.17, "beta": 72.57, "gamma": 84.14}, "sites": [["C", "2i", 0.0095, 0.183, 0.342], ["C", "2i", 0.1111, 0.8559, 0.1498], ["C", "2i", 0.0922, 0.4421, 0.2343], ["C", "2i", 0.1504, 0.3333, 0.4598], ["C", "2i", 0.1897, 0.2421, 0.6828], ["C", "2i", 0.3254, 0.2598, 0.859], ["C", "2i", 0.355, 0.2887, 0.7067], ["C", "2i", 0.3693, 0.6602, 0.869], ["C", "2i", 0.4389, 0.1901, 0.0504], ["C", "2i", 0.4659, 0.9088, 0.7364], ["H", "2i", -0.031, 0.8288, 0.7698], ["H", "2i", -0.0555, 0.482, 0.2427], ["H", "2i", 0.1261, 0.8961, 0.2431], ["H", "2i", 0.1717, 0.5316, 0.2452], ["H", "2i", 0.0729, 0.0862, 0.3959], ["H", "2i", 0.1434, 0.8082, 0.6034], ["H", "2i", 0.1321, 0.9446, 0.0581], ["H", "2i", 0.2163, 0.7638, 0.1261], ["H", "2i", 0.2062, 0.4412, 0.4545], ["H", "2i", 0.1558, 0.4071, 0.1291], ["H", "2i", 0.2168, 0.6904, 0.8905], ["H", "2i", 0.4185, 0.6116, 0.7699], ["H", "2i", 0.362, 0.0877, 0.0768], ["H", "2i", 0.3189, 0.9521, 0.7475], ["H", "2i", 0.5207, 0.865, 0.6348], ["H", "2i", 0.4491, 0, 0.2636], ["H", "2i", 0.3938, 0.5794, 0.9569], ["O", "2i", 0.3338, 0.6584, 0.3605], ["O", "2i", 0.4701, 0.6613, 0.5266], ["N", "2i", 0.0794, 0.1927, 0.8153], ["N", "2i", 0.0979, 0.3168, 0.3458], ["N", "2i", 0.1306, 0.2277, 0.5694], ["N", "2i", 0.1548, 0.2054, 0.9233], ["N", "2i", 0.4455, 0.2834, 0.9337], ["N", "2i", 0.4728, 0.7919, 0.8545], ["N", "2i", 0.476, 0.6744, 0.3978]], "relaxed_in": "r²SCAN+rVV10", "starting_structure": "a measured one from the Crystallography Open Database"}, "values": {"r²SCAN_gap_without_the_coupling_eV": 2.1, "r²SCAN_gap_with_the_coupling_eV": 2.1, "valence_top_at": "near k = (0.29, 0.04, 0.46)", "conduction_bottom_at": "Γ", "valence_spin_splitting_meV": 0, "valence_spin_splitting_coefficient_α_eV_Å": 0, "conduction_spin_splitting_meV": 0, "conduction_spin_splitting_coefficient_α_eV_Å": 0}, "ground_state": {"method": "r²SCAN+rVV10", "program": "dft", "energy_above_hull_meV_per_atom": 291, "magnetic_order": "none"}, "notes_on_the_results": {"notes": ["Without the coupling, neither edge is a threefold level that lies clear of the other bands, so no split-off energy is given.", "The remaining notes are on the crystal's structure and ground state.", "Its volume ends 9% smaller than in the measured structure from which it began. The calculation leaves out thermal and zero-point expansion."]}, "run_times": {"this_property": ["r²SCAN single point, 2 runs (72 atoms): 13 s (75 k-points) and 14 s (18 k-points) on 16 vCPUs.", "r²SCAN single point with band energies, 3 runs (72 atoms, 18 k-points): from 12 s (bands at 15 k-points) to 62 s (bands at 77 k-points) on 16 vCPUs (Intel Xeon), summing to 1.8 min.", "r²SCAN+SOC single point with band energies (72 atoms, 18 k-points, with a search for the band edges over many further k-points): 38 s on 16 vCPUs (Intel Xeon).", "Together these used 45 vCPU-minutes."]}}